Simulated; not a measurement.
{"formula": "CaPb2O2Br2", "space_group": "C2/m", "property": "refractive index and optical absorption", "method": {"name": "r²SCAN+rVV10 by independent particles, moved to HSE06's gap, without excitons, local fields, phonons or spin–orbit coupling", "program": "dft", "known_error": "In our tests on 54 crystals with direct gaps over 1.2 eV, it missed the refractive index measured below the gap by 3% on average, while Abbe numbers were about a quarter too high, and absorption near the edge was often only half the measured."}, "notes": ["Local fields would lower the index and the absorption most for light polarised perpendicular to its layers. In our tests on four layered semiconductors, that index less the one within the layers was 0.2 to 0.6 too high, so a large birefringence may be half the real one, and a small one many times too small or of the wrong sign. If p, d or f levels of Pb form a band edge, spin–orbit coupling mixes them, which can brighten a weak or forbidden transition, though not one that parity forbids, and can shrink the spread between polarisations.", "The onsets share the error of HSE06's gap. In our tests on 150 semiconductors to which it gave 1 to 4 eV, HSE06 missed the measured gap by 0.3 eV on average, and was up to about 1 eV too narrow in ionic ones.", "In our tests on five halides of Tl or Pb, HSE06's gap with the coupling was 0.4 to 1.0 eV narrower than the measured one.", "Coordinates of k are in the reciprocal axes of the conventional cell.", "The remaining notes are on the crystal's structure and ground state.", "The gap in r²SCAN+rVV10 is typically 20 to 30% too narrow, by our tests.", "With spin–orbit coupling a gap in r²SCAN+rVV10 is usually too narrow, so it needn't be nearer the real one than the gap without."], "caution": "Some of these results are doubtful; see the notes after them.", "values": {"refractive_index_at_long_wavelengths": 2.11, "electronic_permittivity": 4.45, "refractive_index_at_589_nm": 2.19, "refractive_index_at_589_nm_by_polarisation": {"at 57° from c": 2.15, "at 22° from a": 2.19, "along b": 2.22}, "birefringence_at_long_wavelengths": 0.068, "birefringence_at_589_nm": 0.071, "abbe_number": 19, "onset_of_direct_absorption_at_1_per_μm_eV": 3.49, "onset_above_band_gap_eV": 0.1, "onset_of_direct_absorption_at_10_per_μm_eV": 4.61, "direct_absorption_at_589_nm_per_μm": 0, "efficiency_of_an_ideal_solar_cell_0.5_μm_thick_by_direct_absorption_percent": 1.2}, "structure": {"cell": {"a": 12.817, "b": 3.897, "c": 8.104, "beta": 124.68}, "sites": [["Ca", "2a", 0, 0, 0], ["Pb", "4i", 0.1845, 0, 0.7748], ["O", "4i", 0.1964, 0, 0.066], ["Br", "4i", 0.4251, 0, 0.6885]], "relaxed_in": "r²SCAN+rVV10", "starting_structure": "a calculated one, made by putting other elements into a structure from the Materials Project or the Crystallography Open Database and relaxing it with the learned potential PET-OMat"}, "ground_state": {"method": "r²SCAN+rVV10", "program": "dft", "energy_above_hull_meV_per_atom": 0, "magnetic_order": "none"}, "notes_on_the_results": {"notes": ["Every transition is moved up by 0.56 eV, which makes the least direct gap 3.42 eV, as in HSE06. The band gap in HSE06 is 3.39 eV, and without phonons nothing is absorbed between the two.", "The transition across r²SCAN+rVV10's least direct gap, at a point near k = (0.99, 0, −0.29), is weak: its Kane energy 2|p|²/m is 0.65 eV, as a mean over polarisations. The first transition at that point whose mean Kane energy is 1 eV or more lies 1.60 eV higher.", "Some polarisation reaches 1 per μm at 3.43 eV, and at 4.36 eV all of them do, a spread of 0.93 eV. The first polarisation lies at 54° from c and the last along b, 90° apart.", "Up to 10 eV, the mean ε₂, smoothed by 0.1 eV, has a peak of 6.8 at 6.2 eV.", "Spin–orbit coupling, which is left out, narrows the least direct gap by 0.15 eV, and may move the onsets by as much."]}, "run_times": {"this_property": ["HSE06 single point with band energies (7 atoms, 72 k-points, bands at 3 k-points): 16 s on 16 vCPUs (Intel Xeon).", "r²SCAN+rVV10 single point with independent-particle optics (7 atoms, 108 k-points, 69 bands, k·p interpolation between the k-points): 56 s on 4 vCPUs (Intel Xeon).", "r²SCAN+rVV10 single point with independent-particle optics (7 atoms, 108 k-points, 1 k-point for the optics, 20 empty bands): 28 s on 4 vCPUs (Intel Xeon).", "Together these used 9.9 vCPU-minutes."]}}